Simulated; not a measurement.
{"formula": "NbCuSi2", "space_group": "P4/nmm", "property": "electron–phonon coupling and superconductivity", "method": {"name": "Harmonic phonons and their coupling to the electrons by linear response in r²SCAN, without spin–orbit coupling, and then the isotropic Eliashberg equations, with an assumed μ* of 0.13, the conventional value (arXiv:cond-mat/9604124), which we take at the phonons' root mean square energy", "program": "dft", "known_error": "In our tests on 39 superconductors it gave 0.3 to 5.5 times the measured transition temperature, and typically 1.3 times, on 20 its λ was typically 1.5 times the value inferred from experiment, and a few metals that hardly superconduct, or don't, got transitions of up to 12 K."}, "notes": ["The mesh of phonons stands for a supercell 13 Å wide. The electrons' smearing of 0.4 eV, with which the phonons were calculated, can hide a weak charge-density wave. For the sums over the Fermi surface, the phonons and their coupling were interpolated onto a much denser mesh.", "A transition temperature of zero means that none was found down to 0.1 K."], "values": {"electron_phonon_coupling_lambda": 0.13, "lambda_by_the_element_that_moves": {"Nb": 0.03, "Cu": 0.02, "Si": 0.08}, "three_lowest_branches_share_of_lambda_percent": 13, "most_strongly_coupled_share_of_the_zone_that_gives_half_of_lambda_percent": 13, "superconducting_temperature_K": 0.0, "superconducting_temperature_at_other_mu_star_K": {"0.10": 0, "0.16": 0}, "superconducting_temperature_anisotropic_K": 0.0, "sommerfeld_coefficient_with_phonon_enhancement_mJ_per_K2_per_mol_of_formula_units": 1.8, "states_of_both_spins_at_fermi_level_per_eV_per_atom": 0.17, "plasma_energy_eV": 2.3, "root_mean_square_fermi_speed_1e6_m_per_s": 0.4, "coupling_weighted_logarithmic_mean_phonon_energy_meV": 30, "coupling_weighted_root_mean_square_phonon_energy_meV": 36, "lambda_times_mean_square_phonon_energy_meV2": 170, "phonon_energy_below_which_half_of_lambda_lies_meV": 38, "highest_phonon_energy_meV": 54}, "structure": {"origin_choice": 2, "cell": {"a": 3.575, "c": 8.738}, "sites": [["Nb", "2c", 0.25, 0.25, 0.2736], ["Cu", "2a", 0.75, 0.25, 0], ["Si", "2b", 0.75, 0.25, 0.5], ["Si", "2c", 0.25, 0.25, 0.8171]], "relaxed_in": "r²SCAN", "starting_structure": "a calculated one from the Alexandria database"}, "ground_state": {"method": "r²SCAN", "program": "dft", "energy_above_hull_meV_per_atom": 0, "magnetic_order": "none"}, "notes_on_the_results": {"notes": ["With an eighth of the points on the mesh for the Fermi surface, λ comes out 2% lower. The full mesh's density of states is within 3% of the converged one. The phonons' own mesh wasn't refined. At q = (0, 0, 0.5), q = (0.5, 0, 0.5) and q = (0.5, 0.5, 0.5) in the reciprocal axes of the cell that is given, where a distortion would double the primitive cell, the phonons are merely interpolated, so an instability there could be missed."]}, "run_times": {"this_property": ["r²SCAN single point, 2 runs (8 atoms): 7 s (100 k-points) and 8 s (768 k-points) on 4 vCPUs (Intel Xeon).", "r²SCAN relaxation (8 atoms, 384 k-points, 3 steps): 8 s on 4 vCPUs (AMD EPYC 9R45).", "r²SCAN DFPT electron–phonon coupling with its ground state, Boltzmann resistivity and Eliashberg equations (8 atoms, 128 k-points, 16-point q-mesh, 3,456-point fine k- and q-mesh): 72 min on 16 vCPUs (Intel Xeon).", "Together these used 19 vCPU-hours."]}}